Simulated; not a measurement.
{"formula": "La2FeCo3", "space_group": "Cmcm", "property": "orbital make-up of the electronic states", "method": {"name": "r²SCAN, with Löwdin's projections of the states", "program": "our DFT code", "known_error": "In our tests on 61 crystals, our DFT code and VASP agreed within 0.05 eV on a centre and 1 point on a share nine times in ten, but another choice of orbitals often changes a share by 10 to 60% of itself, and typically moves a centre by 0.1 eV, or by 0.3 for an early metal's d and 0.7 for a metal's p."}, "notes": ["Our DFT code projects the states on free atoms' orbitals, made orthogonal by Löwdin's method, and our own script averages over energy, so counts and shares are approximate.", "A shell's centre is the mean energy of the middle 80% of its filled states, over all its element's atoms, and its marks are the means around their 10% and 90% points. Its count includes its share of the bonds, so a formally empty shell has one too.", "Energies are from the Fermi level, and states are counted down to −12 eV, or −17 for La 5d. A shell may have gaps between its marks, so its centre is a mean and needn't be a level. Weight in a distant band can pull a mark far out, and the centre too.", "Densities of states are of both spins, and are converged to about 5%, except beside narrow peaks and in dips. Those at the Fermi level are averaged over about 0.1 eV, so beside a steep edge they take in its tail.", "The rest of the states lies in shells that aren't named, such as most elements' outer s, or in no orbital, as between the atoms. Most metals' empty p shells aren't projected on, so their neighbours' counts and shares take in part of that weight.", "The d shell of La is wide enough to take in part of the neighbours' states, so its weight in the filled states and at the Fermi level can be too high.", "The f shell of La is empty in the free atom, so its count is mixed in from other states, and its weight in the filled states and at the Fermi level depends much on the projection.", "The remaining notes are on the crystal's structure and ground state.", "r²SCAN puts the magnetic metals Cr, Fe and Co too low in energy beside many of their compounds, so one that has been made can seem unstable, most of all where that element is among its competing phases.", "r²SCAN can give a metal moments that are too large, or that the real one lacks, and can choose the wrong order."], "caution": "The crystal's structure or ground state is in some doubt; see the notes after the results.", "structure": {"cell": {"a": 5.205, "b": 9.893, "c": 8.165}, "sites": [["La", "8f", 0, 0.3338, 0.0559], ["Fe", "4a", 0, 0, 0], ["Co", "4c", 0, 0.8405, 0.25], ["Co", "8g", 0.2301, 0.0789, 0.25]], "relaxed_in": "r²SCAN", "starting_structure": "a guess, made by putting other elements into a known structure and scaling its cell"}, "values": {"filled_shells": {"La 5d": {"electrons_per_atom": 2.7, "centre_eV": -2.11, "lower_mark_eV": -4.5, "upper_mark_eV": -0.4}, "La 4f": {"electrons_per_atom": 0.2, "centre_eV": -1.4, "lower_mark_eV": -3.3, "upper_mark_eV": -0.2}, "Co 3d": {"electrons_per_atom": 7.8, "centre_eV": -2.05, "lower_mark_eV": -3.6, "upper_mark_eV": -0.7}, "Fe 3d": {"electrons_per_atom": 6.6, "centre_eV": -2.76, "lower_mark_eV": -4.1, "upper_mark_eV": -0.9}}, "states_at_the_fermi_level_per_eV_per_atom": 0.66, "mean_states_per_eV_per_atom_in_ranges_from_the_fermi_level": {"−1.5 to 0 eV": 1.34, "−0.3 to 0 eV": 0.94, "0 to 0.3 eV": 0.47, "0 to 1.5 eV": 0.95}, "shares_at_the_fermi_level_percent": {"Co 3d": 48, "La 5d": 19, "Fe 3d": 12, "La 4f": 4, "the rest": 16}, "states_at_the_fermi_level_per_eV_per_atom_of_its_element": {"La 5d": 0.39, "La 4f": 0.083, "Co 3d": 0.63, "Fe 3d": 0.49}}, "ground_state": {"method": "r²SCAN", "program": "our DFT code", "energy_above_hull_meV_per_atom": 204, "magnetic_order": "antiferromagnetic"}, "notes_on_the_results": {"notes": ["Within 1.5 eV of the Fermi level the density of states, per eV and atom and averaged over about 0.1 eV, is highest (1.88) at −1.25 eV. Within 1.5 eV of the Fermi level it is lowest (0.43) at +0.15 eV.", "The remaining notes are on the crystal's structure and ground state.", "The crystal's relaxation began in space group P6_3/mmc with 12 atoms in the primitive cell, and didn't keep that symmetry.", "Against the structure on which the magnetic orders were first compared, the lowest one's relaxation strains the crystal by up to 6.7% and shifts atoms by up to 0.11 Å."]}, "run_times": {"this_property": ["Our DFT code, r²SCAN single point with density of states (24 atoms, 140 k-points, 728-point k-mesh for the density of states, spin-polarised): 5.1 min on 16 vCPUs (AMD EPYC)."]}}